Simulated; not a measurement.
{"formula": "Sc2Ti2Ge2N", "space_group": "I4/mmm", "property": "magnetic moments under pressure", "method": {"name": "r²SCAN, from cells of slightly less and more volume with the shape and atoms relaxed, at 0 K", "program": "dft", "known_error": "In our tests of r²SCAN on three strongly magnetic metals, the net moment's fall with pressure was within 12% of the measured one in two of them, but three times too small in YFe₂, and in 29 crystals whose d ln m/d ln V was 1 or more, another meta-GGA found no magnetic order in half, and typically differed by a factor of two in the rest."}, "caution": "The crystal's structure or ground state is in some doubt; see the notes after the results.", "structure": {"cell": {"a": 4.027, "c": 14.195}, "sites": [["Sc", "4e", 0, 0, 0.1632], ["Ti", "4c", 0, 0.5, 0], ["Ge", "4e", 0, 0, 0.3629], ["N", "2a", 0, 0, 0]], "relaxed_in": "r²SCAN", "starting_structure": "a calculated one from the Alexandria database"}, "values": {"log_moment_slope_with_log_volume": 4.49, "hydrostatic_bulk_modulus_GPa": 124}, "ground_state": {"method": "r²SCAN", "program": "dft", "energy_above_hull_meV_per_atom": 30, "magnetic_order": "antiferromagnetic"}, "notes_on_the_results": {"notes": ["With 2% less and more volume (steps of 0.02 in ln V), and the shape and atoms relaxed, in the same magnetic order, the pressure changes by +2.59 and −2.37 GPa, which is a bulk modulus of 124 GPa. Each 1% of volume changes a by 0.32% and c by 0.36%.", "The integral of the spin density's size, which is 0.10 μB per atom, changes by −9.14% when squeezed and by +8.80% when stretched, so d ln m/d ln V is 4.49.", "The remaining notes are on the crystal's structure and ground state.", "Only some starts reach its moments, and DFT often gives such a metal moments that the real one lacks, so this one's may not be real."]}, "run_times": {"this_property": ["r²SCAN relaxation in a fixed cell, 9 runs (14 atoms, 432 k-points, spin-polarised): from 62 s (2 steps) to 2.1 min (4 steps) on 16 vCPUs (AMD EPYC), summing to 13 min."]}}